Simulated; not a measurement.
{"formula": "BaAuSbSe3", "space_group": "P2_1/m", "property": "phonon spectrum", "method": {"name": "harmonic phonons by finite displacements in r²SCAN+rVV10", "program": "Our DFT code for the forces and phonopy 4.13 for the interpolation, with our own scripts for the force constants and sums", "known_error": "In our tests of r²SCAN, 11 of 136 crystals with a measured structure had an imaginary mode, and in 7 crystals whose lowest mode was at 20i to 73i cm⁻¹, VASP's lay within 9 cm⁻¹ of it."}, "notes": ["The force constants are from frozen waves at 8 distinct wavevectors, on a superlattice that is at least 8 Å across.", "The LO–TO splitting is from Born charges and ε∞ found by perturbation theory in our DFT code with r²SCAN.", "The optical frequencies at Γ are without the shift of the longitudinal modes.", "The zone's boundary is listed only where a wave doubles the cell.", "The dispersion's lines are in the reciprocal axes of the conventional cell, and run from Γ up to the wave that doubles the primitive cell. A point with * is interpolated, which is least sure for the lowest branches, and can make a real mode imaginary. At ζ = 0 the longitudinal modes have their shift for that direction. On a superlattice under 10 Å across, a low mode with * can be off by half or more, as one was in our test of HfVGe.", "A negative frequency is an imaginary one.", "Wavevectors q are in the reciprocal axes of the conventional cell.", "The values leave out spin–orbit coupling.", "The remaining notes are on the crystal's structure and ground state.", "Without spin–orbit coupling, a narrow gap in r²SCAN+rVV10 of a compound of Sb, Te, Hg or Tl can be too wide as well as too narrow.", "With spin–orbit coupling a gap in r²SCAN+rVV10 is usually too narrow, so it needn't be nearer the real one than the gap without."], "caution": "Some of these results are doubtful; see the notes after them.", "values": {"has_imaginary_modes": true, "most_imaginary_frequency_cm-1": -46, "most_imaginary_at": "Γ", "highest_frequency_cm-1": 193, "optical_frequencies_at_gamma_cm-1": [-46, -15, 21, 24, 27, 36, 42, 49, 62, 62, 67, 72, 75, 85, 86, 98, 100, 100, 105, 111, 113, 124, 127, 132, 132, 134, 139, 143, 146, 158, 163, 169, 170], "highest_longitudinal_frequency_at_gamma_cm-1": 193, "frequencies_at_zone_boundary_cm-1": {"q = (0, 0, 1/2)": [-42, 8, 19, 24, 26, 27, 29, 30, 36, 47, 51, 57, 61, 66, 68, 74, 83, 89, 98, 103, 106, 108, 114, 120, 127, 131, 134, 136, 136, 139, 148, 153, 160, 164, 172, 189], "q = (0, 1/2, 1/2)": [-41, -41, -28, -28, 35, 35, 54, 54, 59, 59, 66, 66, 72, 72, 80, 80, 95, 95, 100, 100, 112, 112, 124, 124, 127, 127, 132, 132, 135, 135, 150, 150, 156, 156, 164, 164], "q = (0, 1/2, 0)": [-40, -40, -30, -30, 31, 31, 56, 56, 59, 59, 64, 64, 75, 75, 86, 86, 95, 95, 103, 103, 110, 110, 117, 117, 126, 126, 132, 132, 135, 135, 154, 154, 157, 157, 160, 160], "q = (1/2, 1/2, 1/2)": [-40, -40, 23, 23, 35, 35, 57, 57, 60, 60, 63, 63, 74, 74, 85, 85, 98, 98, 103, 103, 110, 110, 115, 115, 125, 125, 134, 134, 140, 140, 151, 151, 154, 154, 161, 161], "q = (1/2, 1/2, 0)": [-40, -40, 29, 29, 33, 33, 55, 55, 63, 63, 66, 66, 75, 75, 83, 83, 89, 89, 98, 98, 105, 105, 122, 122, 130, 130, 132, 132, 139, 139, 151, 151, 153, 153, 161, 161], "q = (1/2, 0, 1/2)": [-37, -15, 14, 24, 26, 26, 36, 48, 52, 55, 59, 64, 69, 69, 76, 80, 80, 84, 92, 92, 95, 97, 106, 111, 121, 122, 131, 138, 141, 142, 143, 148, 164, 169, 179, 190], "q = (1/2, 0, 0)": [-37, -6, 18, 24, 26, 27, 38, 42, 47, 55, 55, 55, 68, 73, 74, 82, 82, 85, 92, 95, 101, 108, 110, 115, 122, 126, 131, 132, 139, 141, 142, 149, 164, 171, 174, 185]}, "dispersion_cm-1": {"(ζ, 0, 0)": {"ζ = 0": [-46, 0, 0, 0, 8, 21, 24, 27, 40, 42, 49, 62, 67, 72, 72, 75, 87, 91, 98, 100, 101, 105, 113, 124, 125, 127, 132, 134, 139, 140, 143, 152, 163, 167, 169, 182], "ζ = 1/4*": [-41, 2, 14, 20, 20, 25, 25, 34, 43, 49, 52, 59, 68, 70, 72, 77, 83, 93, 95, 97, 101, 106, 110, 121, 124, 126, 132, 136, 137, 140, 142, 150, 163, 169, 173, 184], "ζ = 1/2": [-37, -6, 18, 24, 26, 27, 38, 42, 47, 55, 55, 55, 68, 73, 74, 82, 82, 85, 92, 95, 101, 108, 110, 115, 122, 126, 131, 132, 139, 141, 142, 149, 164, 171, 174, 185]}, "(0, ζ, 0)": {"ζ = 0": [-38, -15, 0, 0, 0, 21, 24, 36, 42, 49, 62, 62, 67, 69, 72, 80, 85, 87, 98, 100, 105, 111, 113, 124, 127, 132, 132, 133, 139, 143, 146, 158, 163, 169, 170, 178], "ζ = 1/4*": [-41, -34, 25, 29, 29, 38, 38, 54, 58, 66, 67, 73, 78, 78, 86, 87, 90, 96, 99, 105, 113, 115, 116, 117, 124, 126, 132, 132, 135, 136, 142, 145, 145, 158, 162, 177], "ζ = 7/24*": [-41, -36, 24, 29, 34, 34, 40, 55, 58, 65, 66, 73, 80, 82, 87, 87, 92, 98, 100, 102, 111, 115, 117, 119, 125, 128, 130, 131, 138, 139, 139, 140, 147, 157, 161, 176], "ζ = 1/2": [-40, -40, -30, -30, 31, 31, 56, 56, 59, 59, 64, 64, 75, 75, 86, 86, 95, 95, 103, 103, 110, 110, 117, 117, 126, 126, 132, 132, 135, 135, 154, 154, 157, 157, 160, 160]}, "(0, 0, ζ)": {"ζ = 0": [-46, 0, 0, 0, 17, 21, 24, 27, 42, 42, 49, 62, 66, 67, 72, 75, 85, 87, 98, 100, 105, 109, 113, 123, 124, 127, 132, 134, 139, 143, 146, 156, 159, 163, 169, 193], "ζ = 1/4*": [-44, 12, 14, 16, 24, 25, 27, 29, 35, 45, 48, 59, 64, 68, 68, 79, 81, 93, 93, 104, 104, 111, 114, 119, 127, 127, 131, 134, 139, 141, 148, 155, 159, 164, 171, 191], "ζ = 1/2": [-42, 8, 19, 24, 26, 27, 29, 30, 36, 47, 51, 57, 61, 66, 68, 74, 83, 89, 98, 103, 106, 108, 114, 120, 127, 131, 134, 136, 136, 139, 148, 153, 160, 164, 172, 189]}}, "density_of_states": {"bin_width_cm-1": 10, "percent_of_modes": [0, 1, 4, 5, 4, 7, 7, 6, 6, 7, 6, 7, 7, 11, 5, 4, 5, 2, 1, 0], "percent_imaginary": 6.1}, "mean_frequency_cm-1": null, "zero_point_energy_meV_per_atom": null, "vibrational_entropy_J_per_K_mol_atoms": null, "isochoric_heat_capacity_J_per_K_mol_atoms": null}, "structure": {"cell": {"a": 8.507, "b": 4.247, "c": 9.461, "beta": 104.84}, "sites": [["Ba", "2e", 0.1979, 0.25, 0.2574], ["Au", "2e", 0.0894, 0.25, 0.5828], ["Sb", "2e", 0.675, 0.25, 0.1473], ["Se", "2e", 0.1037, 0.25, 0.8773], ["Se", "2e", 0.5562, 0.25, 0.8463], ["Se", "2e", 0.7366, 0.25, 0.4699]], "relaxed_in": "r²SCAN+rVV10", "starting_structure": "a calculated one from the Alexandria database"}, "ground_state": {"method": "r²SCAN+rVV10", "program": "our DFT code", "energy_above_hull_meV_per_atom": 116, "magnetic_order": "none"}, "notes_on_the_results": {"notes": ["There are imaginary modes at 8 of the 8 wavevectors that were calculated. The lowest calculated mode is 46i cm⁻¹ at Γ. It has 62% of its kinetic energy on Au and 29% on Se, and moves the atoms mostly along b. Au moves furthest. So the crystal would distort at 0 K, unless zero-point motion prevents it. Heat can make such a structure stable, which harmonic phonons can't show.", "The sums over the modes don't count as values, since they need every mode to be real. With every imaginary mode, which is 6.1% of all, taken as a real one of the same size, the sums over the zone give a mean frequency of 95 cm⁻¹, a zero-point energy of 17.6 meV per atom, and at 298 K an entropy of 48.3 and a heat capacity of 24.4 J/(K·mol of atoms).", "The remaining notes are on the crystal's structure and ground state.", "Started from a learned potential's guess instead, DFT relaxes the crystal into another form, with space group P2_1/m and 27.21 Å³ per atom, which is 40 meV per atom lower, and which the energy above the hull doesn't count."]}, "run_times": {"this_property": ["Our DFT code, r²SCAN+rVV10 single point, 97 runs: from 15 s (12 atoms, 192 k-points) to 2.2 min (24 atoms, 96 k-points) on 16 vCPUs, summing to 1.8 h.", "Our DFT code, r²SCAN DFPT permittivity and Born charges with their ground state (12 atoms, 120 k-points, further k-points of its own for the field's response): 1.7 min on 16 vCPUs (AMD EPYC).", "phonopy, phonon spectrum and thermal properties from given force constants (12 atoms): 8 s on 4 vCPUs (AMD EPYC).", "phonopy, phonon density of states from given force constants (12 atoms): 4 s on 4 vCPUs (AMD EPYC).", "phonopy, phonon dispersion from given force constants (12 atoms): 1 s on 4 vCPUs (AMD EPYC).", "Together these used 29 vCPU-hours."]}}